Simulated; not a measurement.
{"formula": "Pd8AgTe2", "space_group": "Cm", "property": "relaxed structure and formation energy", "method": {"name": "r²SCAN", "program": "dft", "known_error": "On alloys and other crystals with few anions or none in our tests, it missed measured formation enthalpies by 0.05 eV per atom and volumes by 1.5% on average. Its competing phases and elements may have used any of our builds. Put on one zero, their energies agreed within 0.13 meV per atom in nine of ten, but about one magnetic run in fifty ended in another state."}, "notes": ["A learned potential took the relaxation's first steps, and DFT finished it. No distortion of lower symmetry was looked for, except any that an order of spins or orbitals brings, so the crystal may be unstable against one.", "The values with spin–orbit coupling rest on a further run, with no atom moved. All the others leave it out.", "The hull is built from a list of measured and predicted phases of these elements, in the same method. Most of those were relaxed by a learned potential and then loosely by DFT, which in a few left the potential's cell as it was.", "In our tests the cohesive energies of 22 transition metals missed by 0.4 eV per atom on average, and a compound carries its elements' errors in proportion.", "The states at the Fermi level are averaged over about 0.1 eV.", "A label such as Pd1 counts that element's sites, in the structure's order.", "The formation energy is relative to fcc Pd (ferromagnetic in r²SCAN, unlike the real metal; the moments lower that metal by about 10 meV per Pd atom), fcc Ag and trigonal Te."], "structure": {"cell": {"a": 7.408, "b": 13.129, "c": 4.694, "beta": 124.89}, "sites": [["Pd", "2a", 0, 0, 0], ["Pd", "2a", 0.2479, 0, 0.7435], ["Pd", "4b", 0.0932, 0.3744, 0.9742], ["Pd", "4b", 0.2931, 0.1691, 0.1683], ["Pd", "4b", 0.3114, 0.3046, 0.6789], ["Ag", "2a", 0.5652, 0, 0.4604], ["Te", "4b", 0.0223, 0.1571, 0.383]], "relaxed_in": "r²SCAN", "before_relaxation": {"source": "a calculated one from the Alexandria database", "space_group": "Cm", "cell": {"a": 7.432, "b": 13.283, "c": 4.736, "beta": 124.71}, "sites": [["Pd", "2a", 0, 0, 0], ["Pd", "2a", 0.2483, 0, 0.7409], ["Pd", "4b", 0.0915, 0.3727, 0.9695], ["Pd", "4b", 0.2931, 0.1696, 0.166], ["Pd", "4b", 0.3103, 0.3048, 0.6758], ["Ag", "2a", 0.5633, 0, 0.4576], ["Te", "4b", 0.0223, 0.1567, 0.3823]]}}, "values": {"formation_energy_eV_per_atom": -0.182, "energy_above_hull_meV_per_atom": 40, "cohesive_energy_eV_per_atom": 3.84, "band_gap_eV": 0.0, "states_at_fermi_level_per_eV_per_atom": 0.51, "unenhanced_sommerfeld_coefficient_mJ_per_K2_per_mol_of_atoms": 1.21, "density_g_per_cm3": 10.77, "volume_Å3_per_atom": 17.02, "magnetic_order": "none", "formation_energy_with_spin_orbit_eV_per_atom": -0.172, "band_gap_with_spin_orbit_eV": 0.0, "states_at_fermi_level_with_spin_orbit_per_eV_per_atom": 0.52, "dimensions_of_bonding": 3, "is_polar": true, "nearest_neighbours_Å": {"Pd–Te": 2.58, "Pd–Ag": 2.73}, "neighbours": {"Pd1": "2 Te at 2.68 Å, 6 Pd at 2.71 to 2.90 Å and 1 Ag at 2.73 Å", "Pd2": "2 Te at 2.58 Å, 6 Pd (2 at 2.70, 1 at 2.71 and 3 at 2.87 Å) and 2 Ag at 2.79 and 3.30 Å", "Pd3": "1 Te at 2.64 Å, 9 Pd at 2.70 to 3.38 Å and 2 Ag at 2.83 and 2.92 Å [1 more Te at 3.51 Å]", "Pd4": "3 Te (1 at 2.67, 1 at 2.72 and 1 at 3.03 Å), 1 Ag at 2.78 Å and 9 Pd at 2.87 to 3.17 Å", "Pd5": "3 Te (1 at 2.62, 1 at 2.67 and 1 at 2.78 Å), 8 Pd at 2.82 to 3.17 Å and 1 Ag at 2.97 Å", "Ag": "11 Pd at 2.73 to 3.30 Å", "Te": "9 Pd at 2.58 to 3.03 Å"}, "lowest_mixture_of_other_formulas": [{"formula": "Pd5Te", "space_group": "C2/m", "share_of_atoms": 0.623, "formation_energy_eV_per_atom": -0.208, "structure_is_by_analogy": true}, {"formula": "Pd3Te2", "space_group": "R32", "share_of_atoms": 0.195, "formation_energy_eV_per_atom": -0.398, "structure_is_from": "OQMD"}, {"formula": "PdAg", "space_group": "R-3m", "share_of_atoms": 0.182, "formation_energy_eV_per_atom": -0.076, "structure_is_from": "the Materials Project"}], "energy_above_that_mixture_meV_per_atom": 40}, "notes_on_the_results": {"notes": ["Through their 2 Te, Pd1 and Pd2 each share an edge with 1 Pd, and corners with 14 Pd (Pd–Te–Pd 61 to 164°). Through its 1 Te, Pd3 shares corners with 8 Pd (Pd–Te–Pd 63 to 141°). Through their 3 Te, Pd4 and Pd5 each share edges with 3 Pd, and corners with 18 Pd (Pd–Te–Pd 61 to 166°). That count leaves out Ag.", "Another structure of this formula, one from Alexandria in space group C2/m, lies 26 meV per atom below the crystal. That structure has a formation energy of −0.208 eV per atom and 16.8 Å³ per atom, and is listed with 11 atoms in its primitive cell. On its own mesh of k-points, that structure's gap is zero in r²SCAN.", "No lower state came from starting with parallel spins."]}, "run_times": {"relaxation_and_ground_state": ["The learned potential PET-MAD, first guess at the structure, which DFT may not use (11 atoms): 14 s on 4 vCPUs (Intel Xeon).", "r²SCAN single point, 2 runs (11 atoms): 29 s (200 k-points, light settings) and 31 s (54 k-points, spin-polarised) on 4 vCPUs (Intel Xeon).", "r²SCAN single point, 3 runs (11 atoms): from 16 s (200 k-points, spin-polarised, light settings) to 26 s (480 k-points) on 16 vCPUs (Intel Xeon), summing to 59 s.", "r²SCAN relaxation (11 atoms, 225 k-points, 8 steps): 31 s on 16 vCPUs (Intel Xeon).", "r²SCAN single point with band energies (11 atoms, 240 k-points, bands at 346 k-points): 46 s on 16 vCPUs (Intel Xeon).", "r²SCAN single point with density of states (11 atoms, 90 k-points, 720-point k-mesh for the density of states): 24 s on 16 vCPUs (Intel Xeon).", "r²SCAN+SOC single point with density of states (11 atoms, 90 k-points, 720-point k-mesh for the density of states): 72 s on 16 vCPUs (Intel Xeon).", "Together these used 67 vCPU-minutes."]}}